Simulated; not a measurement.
{"formula": "AgAsS2", "space_group": "Cc", "property": "orbital make-up of the electronic states", "method": {"name": "r²SCAN, with Löwdin's projections of the states", "program": "our DFT code", "known_error": "In our tests on 61 crystals, our DFT code and VASP agreed within 0.05 eV on a centre and 1 point on a share nine times in ten, but another choice of orbitals often changes a share by 10 to 60% of itself, and typically moves a centre by 0.1 eV, or by 0.3 for an early metal's d and 0.7 for a metal's p."}, "notes": ["Our DFT code projects the states on free atoms' orbitals, made orthogonal by Löwdin's method, and our own script averages over energy, so counts and shares are approximate.", "A shell's centre is the mean energy of the middle 80% of its filled states, over all its element's atoms, and its marks are the means around their 10% and 90% points. Its count includes its share of the bonds, so a formally empty shell has one too.", "Energies are from the valence-band top, and states are counted down to −12 eV, or −17 for As 4s, As 4p and S 3p. A shell may have gaps between its marks, so its centre is a mean and needn't be a level. Weight in a distant band can pull a mark far out, and the centre too.", "The shares of the highest filled and the lowest empty state are means over any states that are degenerate with them. Those within 0.3 eV can differ, since a flatter band nearby can outweigh that state.", "The rest of the states lies in shells that aren't named, such as most elements' outer s, or in no orbital, as between the atoms. Most metals' empty p shells aren't projected on, so their neighbours' counts and shares take in part of that weight.", "The remaining notes are on the crystal's structure and ground state.", "r²SCAN puts Cu's and Ag's filled d levels too high, so such a compound's gap is typically 0.6 to 1.1 eV too narrow, and can close."], "caution": "The crystal's structure or ground state is in some doubt; see the notes after the results.", "structure": {"cell": {"a": 7.838, "b": 7.603, "c": 6.337, "beta": 115.27}, "sites": [["Ag", "4a", 0, 0.1223, 0], ["As", "4a", 0.0036, 0.3744, 0.5132], ["S", "4a", 0.3304, 0.3427, 0.0483], ["S", "4a", 0.3437, 0.0998, 0.6035]], "relaxed_in": "r²SCAN", "starting_structure": "a calculated one from the Alexandria database"}, "values": {"filled_shells": {"Ag 4d": {"electrons_per_atom": 9.9, "centre_eV": -3.21, "lower_mark_eV": -4.4, "upper_mark_eV": -1.7}, "As 4s": {"electrons_per_atom": 1.8, "centre_eV": -10.73, "lower_mark_eV": -15.5, "upper_mark_eV": -2.6}, "As 4p": {"electrons_per_atom": 2.7, "centre_eV": null, "lower_mark_eV": null, "upper_mark_eV": -1.7}, "S 3p": {"electrons_per_atom": 4.6, "centre_eV": -3.36, "lower_mark_eV": -6.6, "upper_mark_eV": -0.7}}, "shares_within_0.3_eV_of_the_valence_band_top_percent": {"S 3p": 67, "Ag 4d": 23, "As 4p": 5, "As 4s": 3, "the rest": 3}, "shares_within_0.3_eV_of_the_conduction_band_bottom_percent": {"As 4p": 46, "S 3p": 25, "As 4s": 2, "Ag 4d": 1, "the rest": 26}, "shares_of_the_highest_filled_state_percent": {"S 3p": 68, "Ag 4d": 25, "As 4p": 4, "As 4s": 1, "the rest": 2}, "shares_of_the_lowest_empty_state_percent": {"As 4p": 46, "S 3p": 17, "As 4s": 1, "the rest": 36}}, "ground_state": {"method": "r²SCAN", "program": "our DFT code", "energy_above_hull_meV_per_atom": 27, "magnetic_order": "none"}, "notes_on_the_results": {"notes": ["Part of As 4p lies far down, among the s bands, which pull its lower mark down to −12.9 eV, and can pull its centre too, which comes out at −5.10 eV, so neither is given as a value.", "The remaining notes are on the crystal's structure and ground state.", "The crystal's relaxation began in space group P1 with 8 atoms in the primitive cell, and ended within 0.03 Å of the higher symmetry of space group Cc.", "The crystal lies 27 meV per atom above another structure of this formula, a measured one (COD 9008166) in space group R-3."]}, "run_times": {"this_property": ["Our DFT code, r²SCAN single point with density of states (8 atoms, 5×5×5 k-mesh, 1,210-point k-mesh for the density of states): 38 s on 16 vCPUs (AMD EPYC)."]}}